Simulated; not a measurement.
{"formula": "Mn4Ni2GeSi", "space_group": "P-4m2", "property": "optical response and colour of a metal", "method": {"name": "r²SCAN", "program": "dft", "known_error": "In our tests on 21 metals, its reflectance near 633 nm missed the measured one by 4 percentage points in the median, but by 19 to 28 in copper, TiN and AuAl₂, and in an earlier test by 38 in VN."}, "notes": ["The spectrum is that of independent particles, without local fields or spin–orbit coupling. The free electrons' damping isn't calculated, but taken as 0.1 eV. The transitions between bands are smeared by 0.1 eV, and their lifetimes, which would smooth peaks and dips, are left out.", "A reflectance is a flat surface's at normal incidence, and the colour is that of its mirror reflection in daylight. They and ε are means over polarisations. The film is free-standing and has that mean ε, and the sunlight is AM1.5G. The sphere is far smaller than the wavelength, and a value for a range is a mean over photon energy. The dip is the lowest clear local minimum from 390 to 750 nm, and its place is only rough.", "These are the figures of the magnetic order that is given, and can change much with that order. The plasma energy and colour can be far off if the moments are false.", "The lowest plasmon is taken as the first energy at which ε₁ rises through zero with an ε₂ under 2, or under 5 if that zero is sharp. The strongest peak of energy loss can lie far higher. Over 8 eV ε₁ often grazes zero, so the plasmon can be many eV wide, and another zero could have counted. Its energy hasn't been tested against measurement.", "The remaining notes are on the crystal's structure and ground state.", "r²SCAN can give a metal moments that are too large, or that the real one lacks, and can choose the wrong order.", "r²SCAN's large moments on Mn made several metals' volumes over 5% too large in our tests."], "caution": "The crystal's structure or ground state is in some doubt; see the notes after the results.", "values": {"unscreened_plasma_energy_of_free_electrons_eV": 2.9, "least_unscreened_plasma_energy_over_polarisations_eV": 2.75, "polarisation_of_plasmon_and_onset": "none, as they are those of the mean ε", "lowest_plasmon_eV": 17.89, "interband_onset_eV": null, "reflectance_percent": {"450 nm": 49, "550 nm": 48, "633 nm": 54, "650 nm": 55}, "permittivity_at_633_nm": {"ε1": 2.4, "ε2": 22}, "dip_in_reflectance": {"wavelength_nm": 560, "reflectance_percent": 48}, "interband_ε2": {"0.5 eV": 32, "0.75 eV": 33, "1 eV": 28, "1.25 eV": 30, "1.5 eV": 28, "2 eV": 21, "3 eV": 18, "5 eV": 9.5}, "colour_CIELAB": {"L*": 76, "a*": 2, "b*": 0, "C*": 2}, "sunlight_absorbed_by_an_opaque_piece_percent": 46, "daylight_through_a_10_nm_film_percent": 23, "width_of_hyperbolic_range_eV": 0.0, "absorption_of_a_small_sphere_in_water_um2_per_um3": {"400 to 700 nm": 12, "700 to 1350 nm": 4.0}, "mean_interband_ε2_from_800_to_2500_nm": 30}, "structure": {"cell": {"a": 3.844, "c": 6.762}, "sites": [["Mn", "1a", 0, 0, 0], ["Mn", "1c", 0.5, 0.5, 0.5], ["Mn", "2g", 0, 0.5, 0.2556], ["Ni", "2g", 0, 0.5, 0.7382], ["Ge", "1b", 0.5, 0.5, 0], ["Si", "1d", 0, 0, 0.5]], "relaxed_in": "r²SCAN", "starting_structure": "a calculated one from the Open Quantum Materials Database"}, "ground_state": {"method": "r²SCAN", "program": "dft", "energy_above_hull_meV_per_atom": 104, "magnetic_order": "ferrimagnetic"}, "notes_on_the_results": {"notes": ["The free electrons' plasma energy is 2.90 eV (3.0 across c and 2.7 along c). The mean ε₁ first rises through zero at 0.42 eV, but with an ε₂ of 43 that is too damped to count as a plasmon. The lowest zero that is sharp, or has little loss, is the plasmon at 17.89 eV.", "The mean ε₂ of the transitions between bands is already over 1 at 0.3 eV, the lowest energy that is looked at, so no onset is given. A clear window, in which it stays under 1 just above the plasmon, is looked for only where the plasmon lies under 5 eV.", "At 633 nm, by axis, ε is 4.2 + 23i across c and −1.3 + 22i along c. Depending on the polarisation, it reflects 53% across c and 56% along c, a contrast of 3 points.", "The absorption of a small sphere of it in water has no strong, clear peak between 0.5 and 5 eV, but rises to 52 μm² per μm³ by 5 eV. The sphere's plasmon needs ε₁ near −3.5 and a small ε₂.", "From 5.65 eV to 5.98 eV, ε₁ is negative for one polarisation and positive for another, and that is the widest of several such stretches. But to count as hyperbolic it has to be larger in size than ε₂ in both, and no such range is 0.05 eV wide. Within that stretch it comes nearest at 5.84 eV, where ε is −0.71 + 8.8i across c and 0.48 + 8.5i along c.", "The remaining notes are on the crystal's structure and ground state.", "The crystal's relaxation moved far from the starting structure."]}, "run_times": {"this_property": ["r²SCAN single point with independent-particle optics (8 atoms, 810 k-points, 405-point k-mesh for the optics, 122 bands, k·p interpolation between the k-points, spin-polarised): 4.3 min on 4 vCPUs (Intel Xeon)."]}}